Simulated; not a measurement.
{"series": "Capture at the levels of Cd_Sn in rutile SnO₂", "what_changes": "the charge", "about": "These values are gathered from the members' own records, and the series may have further members that aren't given here. A pair of members is compared in the methods that have both. The methods disagree on it if two put it in opposite orders, each by more than any stated margin, and it's otherwise too close to tell if one is within that margin. Signs are counted likewise. A percentage is null where the mean size is within the margin. Agreement between methods doesn't show that they're right.", "quantities": [{"quantity": "the level above the valence band, in eV", "methods_and_checks": ["DFT, in supercells of 120 to 224 sites, with the screened hybrid HSE06, r²SCAN with 1/ε∞ of exact exchange (DD-r²SCAN), the middle-range hybrid HISS and plain r²SCAN. Each has its own band edges and its own curves, along the line between the two charges' minima. A small v is a vacancy. HSE06's levels passed their lab check, missing 55 measured ones, mostly in Si, Ge and GaN, by 0.13 eV on average (10% of the gap), while HISS's and r²SCAN's failed it. HSE06's differences within a host missed by 0.14 eV, nearly their own mean size, its only three in oxides were about 0.4 eV too shallow, and no gate oxide or silicon nitride was checked."], "members": [{"member": "(0/-1)", "note": "Its own record has further notes.", "HSE06": 0.92, "DD-r²SCAN": 1.38}, {"member": "(-1/-2)", "HSE06": 1.29, "DD-r²SCAN": 1.72, "HISS": 1.86, "r²SCAN": 0.83}]}, {"quantity": "the mean of the two charges' relaxation energies, in eV", "methods_and_checks": ["DFT, in supercells of 120 to 224 sites, with the screened hybrid HSE06, r²SCAN with 1/ε∞ of exact exchange (DD-r²SCAN), the middle-range hybrid HISS and plain r²SCAN. Each has its own band edges and its own curves, along the line between the two charges' minima. A small v is a vacancy. These missed their lab check: 20 in HSE06, mostly in GaN, were too large by 0.17 eV on average (53% of their mean), as an offset and not a factor, though changes within a host were good to 28%."], "members": [{"member": "(0/-1)", "note": "Its own record has further notes.", "HSE06": 0.59, "DD-r²SCAN": 0.63, "r²SCAN": 0.49}, {"member": "(-1/-2)", "HSE06": 0.64, "DD-r²SCAN": 0.67, "HISS": 1.17, "r²SCAN": 0.54}], "agreement": {"margin": 0.03, "all methods": {"on_each_member's_sign": {"disagree": 0}, "on_each_pair's_order": {"disagree": 0}}, "DD-r²SCAN against HSE06": {"on_each_member's_sign": {"disagree": 0}, "on_each_pair's_order": {"disagree": 0}, "mean_difference": 0.035, "mean_absolute_difference_as_percent_of_the_mean_size": 5.7, "mean_absolute_difference_in_changes_between_members_as_percent_of_their_mean_size": 20.0}, "r²SCAN against HSE06": {"on_each_member's_sign": {"disagree": 0}, "on_each_pair's_order": {"disagree": 0}, "mean_difference": -0.1, "mean_absolute_difference_as_percent_of_the_mean_size": 16.3, "mean_absolute_difference_in_changes_between_members_as_percent_of_their_mean_size": 0.0}}}, {"quantity": "the classical barrier to capturing an electron, in eV, where the level is in the gap and the curves give one under 2.5", "methods_and_checks": ["DFT, in supercells of 120 to 224 sites, with the screened hybrid HSE06, r²SCAN with 1/ε∞ of exact exchange (DD-r²SCAN), the middle-range hybrid HISS and plain r²SCAN. Each has its own band edges and its own curves, along the line between the two charges' minima. A small v is a vacancy. These missed their lab check: half of 16 in HSE06 were 0.12 to 2.3 eV where the measured activation energy is under 0.09, so a high one doesn't show that the real capture is slow."], "members": [{"member": "(0/-1)", "note": "Its own record has further notes. HSE06's, DD-r²SCAN's and r²SCAN's rest on an extended curve."}, {"member": "(-1/-2)", "r²SCAN": 0.05}]}, {"quantity": "the classical barrier to capturing a hole, in eV, where the level is in the gap and the curves give one under 2.5", "methods_and_checks": ["DFT, in supercells of 120 to 224 sites, with the screened hybrid HSE06, r²SCAN with 1/ε∞ of exact exchange (DD-r²SCAN), the middle-range hybrid HISS and plain r²SCAN. Each has its own band edges and its own curves, along the line between the two charges' minima. A small v is a vacancy. These missed their lab check: half of 16 in HSE06 were 0.12 to 2.3 eV where the measured activation energy is under 0.09, so a high one doesn't show that the real capture is slow."], "members": [{"member": "(0/-1)", "note": "Its own record has further notes.", "HSE06": 0.05, "r²SCAN": 0.01}, {"member": "(-1/-2)", "note": "HSE06's, DD-r²SCAN's, HISS's and r²SCAN's rest on an extended curve.", "HISS": 0.06, "r²SCAN": 0.07}]}]}